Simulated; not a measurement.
{"formula": "ScV6Ga6", "space_group": "Immm", "property": "a calculation that gave no result", "of": {"calculation": "magnetocrystalline anisotropy", "settings": {"functional": "r2SCAN", "self-consistent": false}}, "method": {"name": "magnetocrystalline anisotropy, for the crystal as relaxed in r²SCAN", "program": "dft"}, "notes": ["The remaining notes are on the crystal's structure and ground state.", "r²SCAN can give a metal moments that are too large, or that the real one lacks, and can choose the wrong order."], "caution": "The crystal's structure or ground state is in some doubt; see the notes after the results.", "structure": {"cell": {"a": 5.139, "b": 8.969, "c": 8.914}, "sites": [["Sc", "2a", 0, 0, 0], ["V", "4j", 0.5, 0, 0.2441], ["V", "8k", 0.25, 0.25, 0.25], ["Ga", "4g", 0, 0.3402, 0], ["Ga", "4h", 0, 0.3295, 0.5], ["Ga", "4i", 0, 0, 0.3093]], "relaxed_in": "r²SCAN", "starting_structure": "a calculated one from the Open Quantum Materials Database"}, "ground_state": {"method": "r²SCAN", "program": "dft", "energy_above_hull_meV_per_atom": 122, "magnetic_order": "ferrimagnetic"}, "notes_on_the_results": {"notes": ["The anisotropy is not settled, since the spins' response to spin–orbit coupling comes out unstable. An unstable response may be the method's fault, or the calculated collinear order may be no minimum.", "The remaining notes are on the crystal's structure and ground state.", "In its magnetic order, a distortion strains the crystal by up to 0.9% and shifts atoms by up to 0.05 Å, which is averaged out in the structure that is given."]}, "run_times": {"this_calculation": ["r²SCAN single point with force-theorem magnetic anisotropy, stopped by an error, 3 runs (13 atoms, 245 k-points, spin-polarised): 2.3 to 5.0 min each on 16 vCPUs (Intel Xeon), summing to 9.8 min."]}}